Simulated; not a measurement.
{"formula": "K3SiSe3", "space_group": "C2/m", "property": "spin–orbit splittings at the band edges", "method": {"name": "r²SCAN with spin–orbit coupling", "program": "dft", "known_error": "In our tests on 11 semiconductors with no atom heavier than tellurium, r²SCAN's split-off energies were typically 5% under the measured ones (in Carrier and Wei, arXiv:cond-mat/0403409), while its gaps are usually too narrow, and its spin splittings have had only one test against measurement (Sakano et al., arXiv:1205.3005)."}, "notes": ["The bands, and so the gap, were made self-consistent with spin–orbit coupling, with no atom moved.", "The crystal has an inversion, which with time reversal keeps every level twofold, so no band's spins are split.", "Coordinates of k are in the reciprocal axes of the conventional cell.", "The remaining notes are on the crystal's structure and ground state.", "The gap in r²SCAN+rVV10 is typically 20 to 30% too narrow, by our tests."], "caution": "The crystal's structure or ground state is in some doubt; see the notes after the results.", "values": {"r²SCAN_gap_without_the_coupling_eV": 3.26, "r²SCAN_gap_with_the_coupling_eV": 3.23, "valence_top_at": "near k = (0.59, 0.01, 0.14)", "conduction_bottom_at": "near k = (0.17, 0, 0.25)", "valence_spin_splitting_meV": 0, "valence_spin_splitting_coefficient_α_eV_Å": 0, "conduction_spin_splitting_meV": 0, "conduction_spin_splitting_coefficient_α_eV_Å": 0}, "structure": {"cell": {"a": 8.934, "b": 12.675, "c": 8.303, "beta": 116.54}, "sites": [["K", "4e", 0.25, 0.25, 0], ["K", "4h", 0, 0.1645, 0.5], ["K", "4i", 0.2846, 0, 0.3179], ["Si", "4i", 0.3871, 0, 0.852], ["Se", "4i", 0.1369, 0, 0.8672], ["Se", "8j", 0.0961, 0.3526, 0.297]], "relaxed_in": "r²SCAN+rVV10", "starting_structure": "a calculated one, made by putting other elements into a structure from the Materials Project or the Crystallography Open Database and relaxing it with the learned potential PET-OMat"}, "ground_state": {"method": "r²SCAN+rVV10", "program": "dft", "energy_above_hull_meV_per_atom": 0, "magnetic_order": "none"}, "notes_on_the_results": {"notes": ["Without the coupling, neither edge is a threefold level that lies clear of the other bands, so no split-off energy is given.", "The remaining notes are on the crystal's structure and ground state.", "Learned potentials relaxed some other structures of this formula and put them higher, and DFT didn't calculate them, so one may still be lower."]}, "run_times": {"this_property": ["r²SCAN single point, 2 runs (14 atoms): 9 s (3×3×3 k-mesh) and 19 s (84 k-points) on 4 vCPUs.", "r²SCAN single point with band energies, 2 runs (14 atoms, 3×3×3 k-mesh): 8 s (bands at 50 k-points) and 10 s (bands at 75 k-points) on 16 vCPUs (AMD EPYC).", "r²SCAN single point with band energies (14 atoms, 3×3×3 k-mesh, bands at 10 k-points): 13 s on 4 vCPUs (AMD EPYC).", "r²SCAN+SOC single point with band energies (14 atoms, 3×3×3 k-mesh, with a search for the band edges over many further k-points): 21 s on 16 vCPUs (AMD EPYC).", "Together these used 13 vCPU-minutes."]}}